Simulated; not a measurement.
{"formula": "NiBi", "space_group": "P6_3/mmc", "property": "phonon spectrum", "method": {"name": "harmonic phonons by finite displacements in r²SCAN", "program": "The DFT code for the forces and phonopy 4.13 for the interpolation, with our own scripts for the force constants and sums", "known_error": "In our tests on crystals that r²SCAN makes metals without moments, the entropy at 298 K was typically 2% from the measured one and at worst 13% too low (13 crystals), the highest optical frequency at Γ, without any longitudinal shift, typically 4% and at worst 14% (14), and the zone's boundary wasn't tested."}, "notes": ["The force constants are from frozen waves at 12 distinct wavevectors, on a superlattice that is at least 16 Å across.", "The electrons are smeared by 0.15 eV, which weakens any anomaly that comes from the Fermi surface.", "The sums over the modes are given whether or not the crystal survives to each temperature, and leave out anharmonicity, thermal expansion and the electrons' part.", "The k-points can move a metal's low modes far: in our tests a denser mesh raised one by half in one metal, and made a large imaginary one real in another.", "An instability that the Fermi surface causes between the calculated wavevectors could be missed, as could a weak one to a uniform strain.", "The Debye temperature is that of a Debye spectrum with the same mean frequency, and can lie far from the usual one, which rests on the sound waves.", "The dispersion's lines are in the reciprocal axes of the conventional cell, and run from Γ up to the wave that doubles the primitive cell. A point with * is interpolated, which is least sure for the lowest branches, and can make a real mode imaginary.", "The vibrations are calculated without spin–orbit coupling, which can shift them with such heavy atoms."], "values": {"has_imaginary_modes": false, "highest_frequency_cm-1": 212, "optical_frequencies_at_gamma_cm-1": [93, 93, 111, 128, 128, 128, 174, 174, 208], "frequencies_at_zone_boundary_cm-1": {"A": [60, 60, 60, 60, 91, 91, 152, 152, 152, 152, 159, 159], "M": [62, 78, 80, 84, 85, 113, 123, 136, 158, 160, 163, 210], "L": [64, 64, 64, 64, 103, 103, 155, 155, 156, 156, 168, 168]}, "dispersion_cm-1": {"(ζ, 0, 0)": {"ζ = 0": [0, 0, 0, 93, 93, 111, 128, 128, 128, 174, 174, 208], "ζ = 1/8*": [20, 24, 41, 91, 92, 107, 127, 129, 132, 171, 172, 208], "ζ = 1/4": [39, 47, 77, 88, 90, 98, 125, 131, 142, 164, 167, 208], "ζ = 3/8*": [55, 66, 85, 88, 89, 104, 124, 134, 154, 159, 164, 209], "ζ = 1/2": [62, 78, 80, 84, 85, 113, 123, 136, 158, 160, 163, 210]}, "(ζ, ζ, 0)": {"ζ = 0": [0, 0, 0, 93, 93, 111, 128, 128, 128, 174, 174, 208], "ζ = 1/6*": [48, 51, 84, 85, 93, 95, 121, 137, 144, 161, 168, 208], "ζ = 1/4": [62, 67, 78, 81, 89, 110, 119, 145, 155, 161, 168, 211], "ζ = 1/3*": [68, 68, 69, 84, 84, 114, 119, 154, 154, 166, 166, 212], "ζ = 1/2": [62, 78, 80, 84, 85, 113, 123, 136, 158, 160, 163, 210]}, "(0, 0, ζ)": {"ζ = 0": [0, 0, 0, 93, 93, 111, 128, 128, 128, 174, 174, 208], "ζ = 1/8*": [17, 17, 27, 89, 89, 110, 130, 130, 130, 172, 172, 205], "ζ = 1/4": [33, 33, 53, 81, 81, 107, 136, 136, 136, 167, 167, 193], "ζ = 3/8*": [48, 48, 71, 71, 75, 101, 143, 143, 145, 160, 160, 176], "ζ = 1/2": [60, 60, 60, 60, 91, 91, 152, 152, 152, 152, 159, 159]}}, "density_of_states": {"bin_width_cm-1": 20, "percent_of_modes": [0, 2, 7, 18, 16, 7, 9, 19, 15, 3, 3]}, "mean_frequency_cm-1": 117, "mean_frequency_by_element_cm-1": {"Ni": 147, "Bi": 88}, "debye_temperature_of_the_mean_frequency_K": 225, "widest_gap_cm-1": 0, "zero_point_energy_meV_per_atom": 21.8, "vibrational_free_energy_meV_per_atom": {"50 K": 21, "100 K": 15, "200 K": -11, "298 K": -49, "600 K": -209, "1000 K": -482}, "vibrational_entropy_J_per_K_mol_atoms": {"50 K": 6.2, "100 K": 17.1, "200 K": 32.1, "298 K": 41.7, "600 K": 58.8, "1000 K": 71.5}, "isochoric_heat_capacity_J_per_K_mol_atoms": {"50 K": 11.3, "100 K": 19.5, "200 K": 23.3, "298 K": 24.2, "600 K": 24.8, "1000 K": 24.9}, "isochoric_specific_heat_at_298_K_J_per_g_K": 0.181, "mean_on_site_force_constant_N_per_m": {"Ni": 79, "Bi": 108}, "rms_displacement_along_one_axis_at_298_K_Å": {"Ni": 0.096, "Bi": 0.085}, "rms_displacement_along_one_axis_at_0_K_Å": {"Ni": 0.047, "Bi": 0.033}, "rms_displacement_by_axis_at_298_K_Å": {"Ni": {"c": 0.09, "perpendicular to c": 0.099}, "Bi": {"c": 0.087, "perpendicular to c": 0.084}}}, "measured": ["Measured: standard entropy 88.3 J/(mol K) (hexagonal, 298 K)."], "structure": {"cell": {"a": 4.116, "c": 5.242}, "sites": [["Ni", "2a", 0, 0, 0], ["Bi", "2c", "1/3", "2/3", 0.25]], "relaxed_in": "r²SCAN", "starting_structure": "a calculated one from the Materials Project"}, "ground_state": {"method": "r²SCAN", "program": "dft", "energy_above_hull_meV_per_atom": 24, "magnetic_order": "none"}, "notes_on_the_results": {"notes": ["The zone's boundary is listed only where a wave doubles the cell. The softest mode there has 79% of its kinetic energy on Bi and 21% on Ni, and moves the atoms mostly perpendicular to c.", "The spectrum has no gap wider than 6 cm⁻¹."]}, "run_times": {"this_property": ["r²SCAN single point (4 atoms, 2,304 k-points): 16 s on 4 vCPUs (AMD EPYC).", "r²SCAN single point, 29 runs: from 27 s (4 atoms, 2,304 k-points) to 2.3 min (16 atoms, 576 k-points) on 16 vCPUs (AMD EPYC), summing to 42 min.", "phonopy, phonon spectrum and thermal properties from given force constants (4 atoms): 2 s on 4 vCPUs (AMD EPYC).", "phonopy, phonon density of states from given force constants (4 atoms): 2 s on 4 vCPUs (AMD EPYC).", "phonopy, phonon dispersion from given force constants (4 atoms): 2 s on 4 vCPUs (AMD EPYC).", "Together these used 11 vCPU-hours."]}}